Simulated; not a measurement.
{"formula": "B4C", "space_group": "Cm", "property": "a dopant's or impurity's charge states, levels and formation energy", "of": {"defect": "interstitial W"}, "series": ["Guests between the atoms in B4C (Cm)", "W between the atoms in different crystals"], "results": {"r²SCAN": {"method": {"name": "r²SCAN supercell at one k-point, searched from several starting structures in PBEsol, with more supplied afterwards, corrected for its size, and set against HSE06's band edges, with the energies of the states that are stable or nearly so from a larger supercell of 315 atoms", "program": "VASP 6.6.1 for the supercells and the alignment of the band edges, and our DFT code for the host's permittivities, gap in HSE06 and competing phases, with our own scripts for the search, the relaxations and the size correction", "known_error": "As it's run here, against 10 measured levels of interstitials (all in Si or Ge), this method was 0.08 eV off on average, or 7% of the gap (18% at worst), where guessing mid-gap is 27% off. Any that it didn't find in the gap (2) count as at its edge. That passed our mark. As it's run here, against 33 measured levels of 4d and 5d metals on a site (21 in Si or Ge), this method was 0.18 eV off on average, or 14% of the gap (35% at worst), and mostly too high, where guessing mid-gap is 26% off. Any that it didn't find in the gap (5) count as at its edge. That passed our mark. The tests of the method as it's run here weren't blind: the calculation, and our rules for which values count, were refined after results on those cases had been seen, though nothing was fitted to them. Formation energies were checked only for 8 interstitial 3d metals in Si, and were 0.43 eV (16%) from measured ones on average, and mostly too low.", "formation_energies": "They are VASP's, all lowered by 0.13 eV, which is our DFT code's difference from it on single points at a charge of 0, each with its own elements. That is because VASP's PAW files here are lighter. At a charge of −3 the shifted energy still lies about 0.15 eV above our DFT code's."}, "values": {"host_band_gap_in_HSE06_eV": 3.8, "stable_charges": [2, 1, 0, -1, -2, -3], "transition_levels": [{"charges": "+2/+1", "above_valence_band_eV": 1.64, "below_conduction_band_eV": 2.16}, {"charges": "+1/0", "above_valence_band_eV": 1.68, "below_conduction_band_eV": 2.12}, {"charges": "0/-1", "above_valence_band_eV": 2.72, "below_conduction_band_eV": 1.08}, {"charges": "-1/-2", "above_valence_band_eV": 3.18, "below_conduction_band_eV": 0.62}, {"charges": "-2/-3", "above_valence_band_eV": 3.44, "below_conduction_band_eV": 0.36}], "formation_energy_with_fermi_level_at_valence_band_top_eV": {"+3": 5.77, "+2": 5.42, "+1": 7.06, "0": 8.73, "-1": 11.45, "-2": 14.63, "-3": 18.07, "-4": 22.11}, "formation_energy_with_fermi_level_in_mid_gap_eV": 8.73, "growth_for_these_energies": {"favours_the_defect": "most", "chemical_potentials_from_elements_at_0_K_eV": {"W": -0.78}, "in_equilibrium_with": ["elemental C", "solid WB₂ from our own calculations"]}, "unpaired_electrons": {"+2": 0, "+1": 1, "0": 0, "-1": 1, "-2": 0, "-3": 1}, "capture_of_a_carrier": {"charge_before": 1, "captures": "electron", "zero_phonon_line_eV": 2.12, "relaxation_energy_eV": 0.12, "mean_phonon_energy_meV": 92, "huang_rhys_factor": 1.3, "classical_barrier_to_nonradiative_capture_eV": 8.21, "emission_peak_if_radiative_eV": 2.0, "emission_width_at_300_K_eV": 0.26}}, "bader_charges": {"method": "Bader's partition of r²SCAN's density in our DFT code, on VASP's structures and spins, in units of e. They are usually much smaller than formal charges.", "by_the_cell's_charge": {"+2": {"guest": 1.2, "nearest_neighbours": [{"element": "B", "count": 3, "mean_charge": -0.14, "in_the_perfect_crystal": 0.39}, {"element": "C", "count": 2, "mean_charge": -2.41, "in_the_perfect_crystal": -2.35}]}, "+1": {"guest": 1.16, "nearest_neighbours": [{"element": "B", "count": 9, "mean_charge": 0.33, "in_the_perfect_crystal": 0.66}, {"element": "C", "count": 3, "mean_charge": -2.36, "in_the_perfect_crystal": -2.45}]}, "0": {"guest": 0.99, "nearest_neighbours": [{"element": "B", "count": 9, "mean_charge": 0.36, "in_the_perfect_crystal": 0.66}, {"element": "C", "count": 3, "mean_charge": -2.37, "in_the_perfect_crystal": -2.45}]}, "−1": {"guest": 1.01, "nearest_neighbours": [{"element": "B", "count": 10, "mean_charge": 0.38, "in_the_perfect_crystal": 0.68}, {"element": "C", "count": 3, "mean_charge": -2.43, "in_the_perfect_crystal": -2.45}]}, "−2": {"guest": 0.85, "nearest_neighbours": [{"element": "B", "count": 11, "mean_charge": 0.4, "in_the_perfect_crystal": 0.62}, {"element": "C", "count": 2, "mean_charge": -2.52, "in_the_perfect_crystal": -2.64}]}, "−3": {"guest": 1.41, "nearest_neighbours": [{"element": "B", "count": 6, "mean_charge": 0.23, "in_the_perfect_crystal": 0.64}, {"element": "C", "count": 3, "mean_charge": -2.31, "in_the_perfect_crystal": -2.45}]}}}, "second_code": {"method": "Our DFT code repeated the stable states in r²SCAN as single points on VASP's structures and spins, with its own PAW files and its own energies of the elements. It then searched each for a lower electronic state, with the spin free and the atoms held. The structures, the band edges, any change in a larger supercell and any hydrogen-like estimate are taken from the first calculation, so those aren't checked.", "levels_above_valence_band": {"(+2/+1)": {"VASP_eV": 1.64, "dft_eV": 1.63, "difference_as_percent_of_the_gap": -0.4}, "(+1/0)": {"VASP_eV": 1.68, "dft_eV": 1.66, "difference_as_percent_of_the_gap": -0.4}, "(0/−1)": {"VASP_eV": 2.72, "dft_eV": 2.68, "difference_as_percent_of_the_gap": -1.0}, "(−1/−2)": {"VASP_eV": 3.18, "dft_eV": 3.15, "difference_as_percent_of_the_gap": -0.7}, "(−2/−3)": {"VASP_eV": 3.44, "dft_eV": 3.36, "difference_as_percent_of_the_gap": -2.1}}, "formation_energy_from_the_elements_in_mid_gap": {"VASP_eV": 8.08, "dft_eV": 7.95, "difference_as_percent": -1.6}, "search_by_charge": {"+2": "It found no state more than 0.05 eV lower.", "+1": "It found no state more than 0.05 eV lower.", "0": "It found no state more than 0.05 eV lower.", "−1": "It found no state more than 0.05 eV lower.", "−2": "It found no state more than 0.05 eV lower.", "−3": "It found no state more than 0.05 eV lower."}}, "g0w0": {"method": "Our DFT code ran G₀W₀ from r²SCAN, without spin–orbit coupling, on the host's own cell, with a k-mesh of 4×4×4, and on the defect's closed shells, with the supercell's 120 sites and one k-point. A closed shell's quasiparticle gives the level with the atoms held, and our own code corrects that for the cell's size, taking its charge as a point. VASP's energy of the relaxation that follows is added where an electron leaves, and subtracted where one arrives. A level that takes several electrons at once is the mean of its steps. These levels weren't converged in the cell's size or checked against measurements, and a d or f level can depend strongly on the functional from which G₀W₀ starts.", "host's_gap_eV": 4.06, "levels": {"(+2/+1)": {"r²SCAN's_level_as_percent_of_HSE06's_gap": 43, "G₀W₀'s_level_above_its_valence_band_eV": 1.59, "as_percent_of_its_gap": 39, "steps": [{"from_charge": 2, "to_charge": 1, "G₀W₀'s_level_with_the_atoms_held_eV": 2.23, "r²SCAN's_relaxation_energy_eV": 0.75, "change_in_a_larger_supercell_eV": 0.12}]}, "(+1/0)": {"r²SCAN's_level_as_percent_of_HSE06's_gap": 44, "G₀W₀'s_level_above_its_valence_band_eV": 1.7, "as_percent_of_its_gap": 42, "steps": [{"from_charge": 0, "to_charge": 1, "G₀W₀'s_level_with_the_atoms_held_eV": 1.49, "r²SCAN's_relaxation_energy_eV": 0.15, "change_in_a_larger_supercell_eV": 0.07}]}, "(0/−1)": {"r²SCAN's_level_as_percent_of_HSE06's_gap": 72, "G₀W₀'s_level_above_its_valence_band_eV": 2.73, "as_percent_of_its_gap": 67, "steps": [{"from_charge": 0, "to_charge": -1, "G₀W₀'s_level_with_the_atoms_held_eV": 3.5, "r²SCAN's_relaxation_energy_eV": 0.76, "change_in_a_larger_supercell_eV": -0.01}]}, "(−1/−2)": {"r²SCAN's_level_as_percent_of_HSE06's_gap": 84, "G₀W₀'s_level_above_its_valence_band_eV": 3.26, "as_percent_of_its_gap": 80, "steps": [{"from_charge": -2, "to_charge": -1, "G₀W₀'s_level_with_the_atoms_held_eV": 2.59, "r²SCAN's_relaxation_energy_eV": 0.59, "change_in_a_larger_supercell_eV": 0.08}]}, "(−2/−3)": {"r²SCAN's_level_as_percent_of_HSE06's_gap": 91, "G₀W₀'s_level_above_its_valence_band_eV": 3.58, "as_percent_of_its_gap": 88, "steps": [{"from_charge": -2, "to_charge": -3, "G₀W₀'s_level_with_the_atoms_held_eV": 4.56, "r²SCAN's_relaxation_energy_eV": 0.97, "change_in_a_larger_supercell_eV": -0.01}]}}}}, "HSE06": {"method": {"name": "HSE06 supercell at one k-point, with the atoms relaxed from where r²SCAN left them after a search in PBEsol, and from the structures that were supplied afterwards, and corrected for its size, with r²SCAN's changes of energy in a larger supercell of 315 atoms", "program": "Our DFT code, after the semilocal runs in VASP 6.6.1, with our own scripts for the search, the relaxations and the size correction", "known_error": "As it's run here, against 9 measured levels of interstitials (all in Si or Ge), this method was 0.13 eV off on average, or 12% of the gap (28% at worst), where guessing mid-gap is 26% off. Any that it didn't find in the gap (2) count as at its edge. That missed our pass mark, since it lacked over a fifth of the levels. It gave no value for 1 more. As it's run here, against 33 measured levels of 4d and 5d metals on a site (21 in Si or Ge), this method was 0.12 eV off on average, or 10% of the gap (32% at worst), and mostly too high, where guessing mid-gap is 26% off. Any that it didn't find in the gap (6) count as at its edge. That passed our mark. The tests of the method as it's run here weren't blind: the calculation, and our rules for which values count, were refined after results on those cases had been seen, though nothing was fitted to them."}, "values": {"host_band_gap_eV": 3.81, "stable_charges": [2, 1, 0, -1, -2, -3], "transition_levels": [{"charges": "+2/+1", "above_valence_band_eV": 1.53, "below_conduction_band_eV": 2.28}, {"charges": "+1/0", "above_valence_band_eV": 1.58, "below_conduction_band_eV": 2.23}, {"charges": "0/-1", "above_valence_band_eV": 2.64, "below_conduction_band_eV": 1.17}, {"charges": "-1/-2", "above_valence_band_eV": 3.14, "below_conduction_band_eV": 0.67}, {"charges": "-2/-3", "above_valence_band_eV": 3.43, "below_conduction_band_eV": 0.38}], "capture_of_a_carrier": {"charge_before": 1, "captures": "electron", "zero_phonon_line_eV": 2.23, "relaxation_energy_eV": 0.14, "mean_phonon_energy_meV": 93, "huang_rhys_factor": 1.5, "classical_barrier_to_nonradiative_capture_eV": 7.75, "emission_peak_if_radiative_eV": 2.09, "emission_width_at_300_K_eV": 0.28}}}, "DD-RSH-CAM": {"method": {"name": "DD-RSH-CAM supercell at one k-point, with the atoms relaxed from where r²SCAN left them after a search in PBEsol, and from the structures that were supplied afterwards, and corrected for its size, with r²SCAN's changes of energy in a larger supercell of 315 atoms", "program": "Our DFT code, after the semilocal runs in VASP 6.6.1, with our own scripts for the search, the relaxations and the size correction", "known_error": "As it's run here, against 9 measured levels of interstitials (all in Si or Ge), this method was 0.23 eV off on average, or 20% of the gap (54% at worst), and mostly too high, where guessing mid-gap is 26% off. Any that it didn't find in the gap (2) count as at its edge. That missed our pass mark, since it lacked over a fifth of the levels. It gave no value for 1 more. As it's run here, against 31 measured levels of 4d and 5d metals on a site (21 in Si or Ge), this method was 0.17 eV off on average, or 13% of the gap (32% at worst), and mostly too high, where guessing mid-gap is 25% off. Any that it didn't find in the gap (6) count as at its edge. That passed our mark. It gave no value for 2 more. The tests of the method as it's run here weren't blind: the calculation, and our rules for which values count, were refined after results on those cases had been seen, though nothing was fitted to them."}, "values": {"host_band_gap_eV": 4.02, "stable_charges": [2, 1, 0, -1, -2, -3], "transition_levels": [{"charges": "+2/+1", "above_valence_band_eV": 1.61, "below_conduction_band_eV": 2.41}, {"charges": "+1/0", "above_valence_band_eV": 1.66, "below_conduction_band_eV": 2.35}, {"charges": "0/-1", "above_valence_band_eV": 2.75, "below_conduction_band_eV": 1.27}, {"charges": "-1/-2", "above_valence_band_eV": 3.22, "below_conduction_band_eV": 0.8}, {"charges": "-2/-3", "above_valence_band_eV": 3.56, "below_conduction_band_eV": 0.45}], "capture_of_a_carrier": {"charge_before": 1, "captures": "electron", "zero_phonon_line_eV": 2.35, "relaxation_energy_eV": 0.14, "mean_phonon_energy_meV": 92, "huang_rhys_factor": 1.5, "classical_barrier_to_nonradiative_capture_eV": 8.67, "emission_peak_if_radiative_eV": 2.21, "emission_width_at_300_K_eV": 0.28}}}}, "agreement": "The functionals r²SCAN, HSE06 and DD-RSH-CAM agree that this defect can turn positive (a donor level) or negative (an acceptor level), and that it is stable at a charge of +2, +1, 0, −1, −2 and −3. A level counts here however deep it is, and needn't dope the crystal. Of the levels that can be compared, (0/−1) differs most: r²SCAN, HSE06 and DD-RSH-CAM put it 72%, 69% and 68% of the way up their gaps, and differ by 4% of the gap. These results aren't independent: they share the structures that were supplied, the hybrids otherwise start from r²SCAN's structures and spins, or from each other's, and try no other charge, and r²SCAN takes HSE06's band edges.", "formation_energy_from_the_elements_in_mid_gap": {"about": "The guest comes from its element at 0 K, and any atom that it replaces returns to its own, so no compound limits their chemical potentials. The Fermi level is in the middle of HSE06's gap, and each method has its own lowest charge there. The elements have r²SCAN's structures and magnetic orders in each method, but for weak moments and moves worth under 0.05 eV, and any change that r²SCAN found in a larger supercell is added in each. Unless it's noted otherwise, the r²SCAN and rev-vdW-DF2 values are VASP's, shifted by our DFT code's difference from it on single points in r²SCAN. The HSE06 value comes from the same code and supercells as its levels, with no dispersion forces. The rev-vdW-DF2 value comes from single points in VASP on r²SCAN's structures and spins, at each charge within 0.5 eV of the lowest in r²SCAN. HSE06's and rev-vdW-DF2's formation energies haven't been checked against measurements. HSE06's value rests on elemental W, and a hybrid is poorly suited to a metal with partly filled d bands.", "r²SCAN": {"program": "VASP, shifted towards our DFT code", "charge": 0, "energy_eV": 7.95}, "HSE06": {"program": "our DFT code", "charge": 0, "energy_eV": 7.87, "by_charge_with_fermi_level_at_valence_band_top_eV": {"+2": 4.76, "+1": 6.29, "0": 7.87, "−1": 10.51, "−2": 13.65, "−3": 17.08}}, "rev-vdW-DF2": {"program": "VASP, shifted towards our DFT code", "charge": 0, "energy_eV": 7.61}, "agreement": {"on_the_sign": "they agree", "spread_eV": 0.34, "spread_as_percent_of_the_mean_size": 4}}, "explaining_quantities": {"about": "These are for the first supercell, and the charges that came out stable, except those whose energy is only an estimate. Each functional relaxes from the last one's structure, and stops once it's predicted to gain under 8 meV more (16 in r²SCAN, after its first step), so distances may be a few hundredths of an Å off its own minimum, or still the last one's. One k-point can split bonds that should be equal, by as much as 6% for a soft centre in a narrow gap, and so a splitting of that size doesn't show a real distortion. A guest's move off its site may be false too. Orbitals are Kohn–Sham ones at the supercell's one k-point, which misses the band edges, and count from that functional's own valence-band top with no correction for the cell's charge, so they aren't transition levels. The nearest atoms needn't all be bonded.", "host_band_edges_on_r²SCAN's_structure_with_the_mean_potentials_aligned": {"r²SCAN": {"valence_band_top_eV": 0.0, "conduction_band_bottom_eV": 3.24}, "HSE06": {"valence_band_top_eV": -0.43, "conduction_band_bottom_eV": 3.37}}, "host_static_permittivity_in_r²SCAN_principal_values": [7.3, 8.0, 8.2], "r²SCAN": {"moments_and_shares": "within VASP's atomic spheres", "by_charge": {"+2": {"nearest_atoms_Å": {"C": [1.93, 2.23], "B": [1.94, 1.95, 2.35, 2.38, 2.39]}, "largest_move_of_a_host_atom_Å": 0.58, "the_cell's_moment_μB": 0, "highest_filled_orbital": {"eV": 0.15, "percent_on_the_guest": 23}, "lowest_empty_orbital": {"eV": 2.39, "percent_on_the_guest": 37}}, "+1": {"nearest_atoms_Å": {"B": [1.98, 2.11, 2.15, 2.21, 2.23, 2.29, 2.3, 2.33, 2.36], "C": [2.02, 2.21, 2.35]}, "largest_move_of_a_host_atom_Å": 0.44, "the_cell's_moment_μB": 1, "moment_on_the_guest_μB": 0.58, "highest_filled_orbital": {"eV": 0.7, "percent_on_the_guest": 54}, "lowest_empty_orbital": {"eV": 1.46, "percent_on_the_guest": 54}}, "0": {"nearest_atoms_Å": {"B": [1.95, 2.06, 2.14, 2.21, 2.23, 2.28, 2.28, 2.33, 2.34], "C": [2.02, 2.24, 2.35]}, "largest_move_of_a_host_atom_Å": 0.43, "the_cell's_moment_μB": 0, "highest_filled_orbital": {"eV": 1.33, "percent_on_the_guest": 53}, "lowest_empty_orbital": {"eV": 2.76, "percent_on_the_guest": 34}}, "-1": {"nearest_atoms_Å": {"B": [1.97, 2.04, 2.16, 2.17, 2.25, 2.28, 2.28, 2.34, 2.34], "C": [2.1, 2.27, 2.3]}, "largest_move_of_a_host_atom_Å": 0.78, "the_cell's_moment_μB": 1, "moment_on_the_guest_μB": 0.28, "highest_filled_orbital": {"eV": 1.82, "percent_on_the_guest": 32}, "lowest_empty_orbital": {"eV": 2.2, "percent_on_the_guest": 31}}, "-2": {"nearest_atoms_Å": {"B": [2.01, 2.08, 2.09, 2.14, 2.15, 2.29, 2.3, 2.33, 2.34, 2.37], "C": [2.22, 2.35]}, "largest_move_of_a_host_atom_Å": 0.63, "the_cell's_moment_μB": 0, "highest_filled_orbital": {"eV": 1.52, "percent_on_the_guest": 29}, "lowest_empty_orbital": {"eV": 2.93, "percent_on_the_guest": 33}}, "-3": {"nearest_atoms_Å": {"C": [2.01, 2.06, 2.1], "B": [2.15, 2.21, 2.23, 2.23, 2.31, 2.31]}, "largest_move_of_a_host_atom_Å": 2.86, "the_cell's_moment_μB": 1, "moment_on_the_guest_μB": 0.49, "highest_filled_orbital": {"eV": 1.95, "percent_on_the_guest": 43}, "lowest_empty_orbital": {"eV": 2.5, "percent_on_the_guest": 40}}}}, "HSE06": {"moments_and_shares": "Hirshfeld's and Voronoi's, in our DFT code", "by_charge": {"+2": {"nearest_atoms_Å": {"C": [1.92, 2.22], "B": [1.94, 1.94, 2.36, 2.38, 2.39]}, "largest_move_of_a_host_atom_Å": 0.58, "the_cell's_moment_μB": 0, "highest_filled_orbital": {"eV": 0.14, "percent_on_the_guest": 13}, "lowest_empty_orbital": {"eV": 3.04, "percent_on_the_guest": 16}}, "+1": {"nearest_atoms_Å": {"B": [1.97, 2.11, 2.14, 2.2, 2.24, 2.29, 2.31, 2.33, 2.36], "C": [2.01, 2.21, 2.34]}, "largest_move_of_a_host_atom_Å": 0.44, "the_cell's_moment_μB": 1, "moment_on_the_guest_μB": 0.49, "highest_filled_orbital": {"eV": 0.7, "percent_on_the_guest": 35}, "lowest_empty_orbital": {"eV": 2.08, "percent_on_the_guest": 32}}, "0": {"nearest_atoms_Å": {"B": [1.97, 2.05, 2.14, 2.21, 2.23, 2.28, 2.28, 2.33, 2.33], "C": [2.01, 2.22, 2.34]}, "largest_move_of_a_host_atom_Å": 0.44, "the_cell's_moment_μB": 0, "highest_filled_orbital": {"eV": 1.39, "percent_on_the_guest": 32}, "lowest_empty_orbital": {"eV": 3.38, "percent_on_the_guest": 17}}, "-1": {"nearest_atoms_Å": {"B": [1.98, 2.04, 2.15, 2.17, 2.25, 2.28, 2.28, 2.33, 2.34], "C": [2.09, 2.25, 2.29]}, "largest_move_of_a_host_atom_Å": 0.76, "the_cell's_moment_μB": 1, "moment_on_the_guest_μB": 0.26, "highest_filled_orbital": {"eV": 1.98, "percent_on_the_guest": 18}, "lowest_empty_orbital": {"eV": 2.79, "percent_on_the_guest": 16}}, "-2": {"nearest_atoms_Å": {"B": [2.0, 2.08, 2.08, 2.14, 2.14, 2.3, 2.31, 2.33, 2.34, 2.36], "C": [2.23, 2.33]}, "largest_move_of_a_host_atom_Å": 0.62, "the_cell's_moment_μB": 0, "highest_filled_orbital": {"eV": 1.62, "percent_on_the_guest": 16}, "lowest_empty_orbital": {"eV": 3.56, "percent_on_the_guest": 15}}, "-3": {"nearest_atoms_Å": {"C": [2.0, 2.04, 2.09], "B": [2.14, 2.21, 2.22, 2.23, 2.31, 2.32]}, "largest_move_of_a_host_atom_Å": 2.86, "the_cell's_moment_μB": 1, "moment_on_the_guest_μB": 0.47, "highest_filled_orbital": {"eV": 2.02, "percent_on_the_guest": 26}, "lowest_empty_orbital": {"eV": 3.1, "percent_on_the_guest": 22}}}}, "DD-RSH-CAM": {"moments_and_shares": "Hirshfeld's and Voronoi's, in our DFT code", "by_charge": {"+2": {"nearest_atoms_Å": {"C": [1.92, 2.22], "B": [1.94, 1.94, 2.36, 2.37, 2.39]}, "largest_move_of_a_host_atom_Å": 0.58, "the_cell's_moment_μB": 0, "highest_filled_orbital": {"eV": 0.12, "percent_on_the_guest": 13}, "lowest_empty_orbital": {"eV": 3.27, "percent_on_the_guest": 16}}, "+1": {"nearest_atoms_Å": {"B": [1.98, 2.11, 2.14, 2.21, 2.24, 2.29, 2.31, 2.33, 2.36], "C": [2.01, 2.21, 2.34]}, "largest_move_of_a_host_atom_Å": 0.44, "the_cell's_moment_μB": 1, "moment_on_the_guest_μB": 0.5, "highest_filled_orbital": {"eV": 0.62, "percent_on_the_guest": 34}, "lowest_empty_orbital": {"eV": 2.31, "percent_on_the_guest": 31}}, "0": {"nearest_atoms_Å": {"B": [1.97, 2.05, 2.14, 2.21, 2.23, 2.28, 2.28, 2.33, 2.33], "C": [2.01, 2.22, 2.34]}, "largest_move_of_a_host_atom_Å": 0.44, "the_cell's_moment_μB": 0, "highest_filled_orbital": {"eV": 1.33, "percent_on_the_guest": 32}, "lowest_empty_orbital": {"eV": 3.59, "percent_on_the_guest": 16}}, "-1": {"nearest_atoms_Å": {"B": [1.99, 2.04, 2.15, 2.17, 2.25, 2.27, 2.28, 2.33, 2.34], "C": [2.09, 2.25, 2.29]}, "largest_move_of_a_host_atom_Å": 0.76, "the_cell's_moment_μB": 1, "moment_on_the_guest_μB": 0.26, "highest_filled_orbital": {"eV": 1.93, "percent_on_the_guest": 18}, "lowest_empty_orbital": {"eV": 3.0, "percent_on_the_guest": 15}}, "-2": {"nearest_atoms_Å": {"B": [2.0, 2.08, 2.08, 2.14, 2.14, 2.3, 2.31, 2.33, 2.34, 2.36], "C": [2.23, 2.33]}, "largest_move_of_a_host_atom_Å": 0.62, "the_cell's_moment_μB": 0, "highest_filled_orbital": {"eV": 1.57, "percent_on_the_guest": 16}, "lowest_empty_orbital": {"eV": 3.78, "percent_on_the_guest": 14}}, "-3": {"nearest_atoms_Å": {"C": [2.0, 2.04, 2.09], "B": [2.14, 2.21, 2.22, 2.24, 2.31, 2.32, 2.5]}, "largest_move_of_a_host_atom_Å": 2.86, "the_cell's_moment_μB": 1, "moment_on_the_guest_μB": 0.48, "highest_filled_orbital": {"eV": 1.97, "percent_on_the_guest": 25}, "lowest_empty_orbital": {"eV": 3.33, "percent_on_the_guest": 21}}}}}, "structure": {"host": {"relaxed_in": "r²SCAN", "relaxed_by": "our DFT code", "cell": {"a": 8.752, "b": 5.594, "c": 5.045, "beta": 118.81}, "sites": [["B", "2a", 0, 0, 0], ["B", "2a", 0.1853, 0, 0.6569], ["B", "2a", 0.3835, 0, 0.6313], ["B", "2a", 0.694, 0, 0.8085], ["B", "4b", 0.0249, 0.1624, 0.324], ["B", "4b", 0.1327, 0.2567, 0.1186], ["B", "4b", 0.251, 0.2543, 0.5142], ["B", "4b", 0.3567, 0.1609, 0.3041], ["C", "2a", 0.1965, 0, 0.9944], ["C", "2a", 0.5729, 0, 0.9234], ["C", "2a", 0.8176, 0, 0.701]], "starting_structure": "a calculated one from the Alexandria database"}, "defect_in_r²SCAN": {"supercell_vectors_Å": [[-4.862, 0.0, 8.841], [-8.752, -5.594, 0.0], [8.752, -5.594, 0.0]], "the_16_nearest_atoms_from_the_guest_by_charge_Å": {"+2": [["C", -1.67, 0.0, -0.96], ["B", -0.74, -1.37, 1.16], ["B", -0.74, 1.38, 1.15], ["C", 2.06, 0.0, -0.84], ["B", -0.72, 0.0, -2.24], ["B", 0.81, -2.01, 0.98], ["B", 0.81, 2.02, 0.98], ["B", 1.16, 0.0, -2.21], ["B", -1.16, 0.01, 2.24], ["B", -2.09, -1.44, -0.03], ["B", -2.1, 1.45, -0.03], ["B", 2.2, -1.41, 0.02], ["B", 2.2, 1.41, 0.02], ["B", 0.29, -1.44, -2.73], ["B", 0.29, 1.45, -2.73], ["B", 1.32, -2.84, -0.53]], "+1": [["B", -0.84, -0.22, 1.79], ["C", -1.66, 1.13, -0.27], ["B", -1.05, -1.7, -0.68], ["B", 0.69, -1.17, 1.67], ["B", -0.97, 1.06, -1.68], ["C", 2.02, 0.85, -0.31], ["B", 1.11, 0.9, -1.71], ["B", 0.19, -0.58, -2.21], ["B", 2.15, -0.56, 0.61], ["B", -0.81, 1.7, 1.37], ["C", 0.29, -1.94, -1.29], ["B", 1.22, -2.01, 0.04], ["B", -2.3, -0.63, 0.58], ["B", 2.08, 2.23, 0.55], ["C", -2.44, -1.97, -0.3], ["B", 0.6, 2.73, 1.46]], "0": [["B", -0.8, -0.18, 1.77], ["C", -1.64, 1.16, -0.27], ["B", -1.03, -1.66, -0.65], ["B", 0.68, -1.16, 1.67], ["B", -0.95, 1.07, -1.69], ["B", 1.1, 0.94, -1.7], ["C", 2.03, 0.89, -0.32], ["B", 2.14, -0.52, 0.6], ["B", 0.19, -0.56, -2.2], ["B", 1.21, -1.99, 0.04], ["B", -0.81, 1.72, 1.37], ["C", 0.3, -1.93, -1.31], ["B", -2.28, -0.59, 0.56], ["B", 2.09, 2.26, 0.54], ["C", -2.43, -1.94, -0.3], ["B", 0.61, 2.75, 1.45]], "-1": [["B", -0.8, -0.18, 1.8], ["B", -1.07, -1.62, -0.61], ["C", -1.35, 1.58, -0.26], ["B", 0.68, -1.14, 1.71], ["B", -0.77, 1.11, -1.7], ["B", 1.15, 0.95, -1.68], ["C", 2.06, 0.91, -0.29], ["B", 0.27, -0.57, -2.19], ["B", 2.14, -0.5, 0.62], ["C", 0.3, -1.9, -1.26], ["B", 1.23, -1.98, 0.07], ["B", -0.71, 1.72, 1.42], ["B", -2.21, -0.68, 0.64], ["B", -3.0, 0.9, 0.02], ["C", -2.42, -2.02, -0.21], ["B", 2.13, 2.27, 0.59]], "-2": [["B", -0.04, 0.0, -2.01], ["B", 1.47, 1.44, 0.32], ["B", 1.46, -1.45, 0.33], ["B", -0.07, 2.14, -0.04], ["B", -0.07, -2.15, -0.04], ["C", -1.39, -0.01, 1.74], ["B", -1.55, 1.43, 0.89], ["B", -1.55, -1.44, 0.89], ["B", -1.65, 1.39, -0.9], ["B", -1.65, -1.4, -0.91], ["C", -1.58, -0.01, -1.75], ["B", 1.86, -0.01, -1.48], ["B", 1.88, -0.01, 1.48], ["B", -0.5, -0.01, 3.05], ["C", 1.15, -0.01, -2.87], ["C", 1.24, 0.0, 3.01]], "-3": [["C", -0.1, 1.45, 1.39], ["C", 1.94, -0.54, 0.41], ["C", -1.21, -0.65, 1.59], ["B", 1.97, 0.77, -0.41], ["B", -0.13, 1.57, -1.54], ["B", -2.11, -0.61, 0.36], ["B", -1.45, 0.55, -1.61], ["B", 0.7, 2.2, 0.08], ["B", -1.39, -1.38, -1.23], ["B", 1.65, -1.87, -0.34], ["B", 0.08, -2.35, -1.16], ["B", -1.1, 0.68, 2.36], ["B", 1.48, 0.84, -2.1], ["B", -2.8, 0.9, -0.36], ["B", 2.57, -0.51, 1.79], ["B", -0.94, -1.93, 2.34]]}}}, "notes": {"on all the methods": ["Charges from +6 to −4 were calculated, in a supercell of 120 atoms whose images lie 10.1 Å apart. There, at one mean-value k-point, away from Γ, VASP relaxed 192 defect structures with PBEsol, and then, with r²SCAN, the best at each charge that the defect held. A relaxation stops, often at its first step in the second functional, once it is predicted to gain under 4 meV more in the first or 8 meV in the second (16 after its first step), and that gain is counted. One that runs out of steps may have up to 50 meV left. The size correction (after Kumagai and Oba) uses a static permittivity of 7.3 to 8.2 by axis. Of the structures in PBEsol, 84 began from random places, at charges of +3, +2, +1, 0, −1, −2 and −3. Where PBEsol left other forms near the best there, the lowest few were relaxed in r²SCAN too. Last, nine in PBEsol began from the best structure of a nearby charge. That stage, with its finds carried to nearby charges, lowered the first supercell's own state by 0.12 eV at −3 and 0.25 eV at −4. Since the first supercell's size can decide between close structures, one more of them, at a charge of −2, was relaxed in r²SCAN in a larger one too. No clearly lower state came of that. After all that, two more structures were supplied, since other runs of ours suggested a lower state or a further stable charge. At −3 and −4 there were two that we had reached by relaxations, at this charge or others, from a starting structure with the guest in a host atom's place and that atom beside it. Each was relaxed in r²SCAN in the first supercell and, if it was sound there, in the larger one, which decides. That lowered r²SCAN's own state by 0.30 eV at −3 and 0.41 eV at −4. Each form that we had reached so was also tried in PBEsol at any nearby charge where it seemed promising, and only the best were supplied.", "But for what was supplied, only its likeliest places and some random ones were calculated, so a lower one may have been missed.", "A guest that takes a host atom's site, and leaves that atom between the others, can count as this defect too, but the search often misses such forms. The values aren't compared with those of the two as separate defects, which may cost less.", "Only the nearest neighbours are listed, so longer bonds may be left out.", "Every value leaves out spin–orbit coupling, which in r²SCAN hardly changes the host's gap. It is strong in the 5d shell of W, so any level or spin that involves that shell is less sure.", "The host was relaxed with its symmetry kept. On a coarser k-mesh that both codes took, VASP's gap with the supercell's PAW files differs from our DFT code's in HSE06 by −0.003 eV (−0.1%), and in DD-RSH-CAM by −0.001 eV (+0.0%).", "DD-RSH-CAM's share of exact exchange comes from the electronic permittivity in r²SCAN, and wasn't made self-consistent. Fitted to the screening in the random-phase approximation on r²SCAN's bands, its inverse range is 1.51 Å⁻¹.", "The search can still miss a lower structure. In 91 settled defects of a random sample, twelve further random starting structures at each charge that they held lowered the least energy at some Fermi level by over 0.1 eV in 11, in r²SCAN's first supercell. The median of those falls was 0.4 eV (17% of the gap), and the largest 1.9 eV. Counting unstable charges too, 27 of 424 states fell by over 0.1 eV. This record's values include no such further random structures.", "At a charge of −3 and −4, the stage with random starts replaced the search's earlier state, for a gain of under 0.5 eV. That earlier state didn't go on to any larger supercell or hybrid, where it could be the lower. ", "To scale any error here, 0.1 eV is 2.6% of this crystal's gap in HSE06. The tests and other runs of ours that the methods' notes cite mostly used earlier builds of the programs."], "on r²SCAN": ["Aligned by the mean electrostatic potential, HSE06's valence-band top lies 0.43 eV below r²SCAN's, and its conduction-band bottom 0.13 eV above r²SCAN's, whose gap is 3.24 eV with the supercell's settings. Unless it is said below, a deep level stays put while those edges move, so its depth changes by that edge's shift.", "With r²SCAN, VASP also relaxed the states that are stable or nearly so in a larger supercell, of 315 atoms whose images lie 13.3 Å apart, and corrected them likewise. That changed their energies by −0.15 eV at +3, −0.20 eV at +2, −0.09 eV at +1, −0.02 eV at 0, −0.04 eV at −1, +0.04 eV at −2, +0.03 eV at −3 and −0.05 eV at −4. The results include those changes, while the structures and the relaxation that follows a capture are the first cell's. Any other charge takes the change of the nearest one that was repeated. Counting from the valence-band top, the first cell alone gave (+2/+1) at 1.53 eV; (+1/0) at 1.61 eV; (0/−1) at 2.73 eV; (−1/−2) at 3.10 eV; (−2/−3) at 3.45 eV. A still larger cell might move (+2/+1) by up to as much again, either way.", "At a charge of +2, it has 2 C at 1.93 to 2.23 Å and 3 B at 1.94 to 2.35 Å. At a charge of +1, with one unpaired electron and 62% of the atoms' spin on one W, it has 9 B at 1.98 to 2.36 Å and 3 C at 2.02 to 2.35 Å. At a charge of 0, it has 9 B at 1.95 to 2.34 Å and 3 C at 2.02 to 2.35 Å. At a charge of −1, with one unpaired electron and 36% of the atoms' spin on one W, it has 10 B at 1.97 to 2.40 Å and 3 C at 2.10 to 2.30 Å, and one C atom has moved 0.8 Å off its site. At a charge of −2, it has 11 B at 2.01 to 2.39 Å and 2 C at 2.22 to 2.35 Å.", "At a charge of −4 it or the atoms near it can rearrange, but the best such structure that was found misses being stable by 0.24 eV where it comes nearest: it has 3 C at 2.00 to 2.13 Å and 7 B at 2.14 to 2.41 Å, and one B atom has moved 2.9 Å off its site.", "From its element at 0 K, whatever else that would form, it costs 0.78 eV less.", "At a charge of +1 the defect can capture an electron from the conduction-band bottom, which frees 2.12 eV. The atoms then move, by 0.5 amu^½ Å in mass-weighted distance, and give 0.12 eV to phonons, so the emission peaks at 2.00 eV. Of that relaxation, 0.04 eV is the correction for the cell's size, mostly for the ions' polarisation beyond it. The motion and its forces are only those within the cell. By the forces that set off that motion, the phonons' mean energy is 92 meV, and so the Huang–Rhys factor is 1.3. That makes the band 0.25 eV wide at half its height in the cold, and 0.26 eV at 300 K. The two states' parabolas cross 8.2 eV up, which is the classical barrier to capture without light. Any error in HSE06's gap passes into these energies. Stiff modes rule the phonons' mean energy, so the Huang–Rhys factor is a lower bound. This isn't the light of a transition within W's own d or f shells, which wasn't calculated. In our tests of an earlier version of this method in GaN, emission peaks were 0.15 to 0.9 eV too low, or 4 to 26% of its gap.", "Where W has a partly filled d or f shell, its levels are less sure, since r²SCAN misplaces such a shell.", "With the Fermi level at the valence-band top, the formation energy is 8.42 eV at a charge of +6, 7.15 eV at +5 and 6.57 eV at +4. By these runs those charges are never stable, and in a larger cell the defect may not keep them.", "The size correction reaches 2.9 eV in the first supercell, so the energy at a charge of +3 and −4 is less sure. The charge +1 is stable by only 0.02 eV, which is within this method's error, so it may not be stable at all. Its structure at a charge of −3 isn't described here, and may differ by bonds that are broken or made. HSE06 often makes so wide a gap too narrow, by a few tenths of an eV or, in the widest, by over 2 eV, so levels may lie further from one edge or both than is given, and one just inside the true gap may be missed. The edges' error also passes into the formation energies of charged states, and of those with a shallow or localised carrier.", "The chemical potentials rest on energies at 0 K in r²SCAN, by our DFT code, of the elements, the host and any competing phases, each relaxed within its symmetry and searched for lower magnetic states in small cells. Those phases were picked from lists of known and predicted crystals by earlier calculations and learned potentials' estimates, so one may have been missed. Unmeasured cells that seem to be only the host with a little of the guest weren't counted."], "on HSE06": ["Our DFT code then relaxed the perfect cell and 14 of the defect's structures in HSE06, on the same lattice. The perfect cell's atoms hardly moved. The valence-band top and the gap of 3.81 eV are HSE06's by our DFT code for the crystal's own cell, whose atoms were relaxed likewise, but on a k-mesh and with its symmetry kept. That widened the gap by 0.01 eV.", "At each structure's end our DFT code searched for a lower electronic state, with the net spin free. The atoms were held in that search, so it can miss a state that is lower only once they have moved. For the states that count it found none more than 0.03 eV lower.", "Last, this hybrid relaxed the defect straight from each supplied structure. At −3 and −4 that gave the state that counts, whose gain on relaxing is from there.", "With r²SCAN, VASP also relaxed the states that are stable or nearly so in a larger supercell, of 315 atoms whose images lie 13.3 Å apart, and corrected them likewise. That changed their energies by −0.15 eV at +3, −0.20 eV at +2, −0.09 eV at +1, −0.02 eV at 0, −0.04 eV at −1, +0.04 eV at −2, +0.03 eV at −3 and −0.05 eV at −4. HSE06 wasn't run in that cell, and its energies at those charges are given the same changes. A still larger cell might move a level by up to as much again, either way. Any other charge takes the change of the nearest one that was repeated.", "As the Fermi level rises through the gap, the defect's charge goes from +2 to +1, then 0, then −1, then −2, then −3. (+2/+1) lies 1.53 eV above the valence-band top and 2.28 eV below the conduction-band bottom. (+1/0) lies 1.58 eV above the valence-band top and 2.23 eV below the conduction-band bottom. (0/−1) lies 2.64 eV above the valence-band top and 1.17 eV below the conduction-band bottom. (−1/−2) lies 3.14 eV above the valence-band top and 0.67 eV below the conduction-band bottom. (−2/−3) lies 3.43 eV above the valence-band top and 0.38 eV below the conduction-band bottom.", "Counting from the valence-band top, the study from r²SCAN's energies, in HSE06's gap of 3.80 eV on r²SCAN's structure, has (+2/+1) at 1.64 eV; (+1/0) at 1.68 eV; (0/−1) at 2.72 eV; (−1/−2) at 3.18 eV; (−2/−3) at 3.44 eV.", "At a charge of +2, it has 2 C at 1.92 to 2.22 Å and 2 B at 1.94 Å. At a charge of +1, with one unpaired electron and 49% of the atoms' spin on one W, it has 9 B at 1.97 to 2.36 Å and 3 C at 2.01 to 2.34 Å. At a charge of 0, it has 9 B at 1.97 to 2.33 Å and 3 C at 2.01 to 2.34 Å. At a charge of −1, with one unpaired electron, it has 10 B at 1.98 to 2.41 Å and 3 C at 2.09 to 2.29 Å, and one C atom has moved 0.8 Å off its site. At a charge of −2, it has 11 B at 2.00 to 2.38 Å and 2 C at 2.23 to 2.33 Å.", "At a charge of −4 it can rearrange, but the best such structure that was found misses being stable by 0.12 eV where it comes nearest: it has 3 C at 1.98 to 2.12 Å and 7 B at 2.14 to 2.41 Å, and one B atom has moved 2.9 Å off its site.", "The defect's own relaxation in HSE06 gained 0.07 eV at +6, 0.02 eV at +5, 0.02 eV at +4, 0.01 eV at +3, 0.01 eV at +2, 0.01 eV at +1, 0.02 eV at 0, 0.02 eV at −1, 0.02 eV at −2, 0.02 eV at −3 and 0.01 eV at −4.", "At a charge of +1 the defect can capture an electron from the conduction-band bottom, which frees 2.23 eV. The atoms then move, by 0.5 amu^½ Å in mass-weighted distance, and give 0.14 eV to phonons, so the emission peaks at 2.09 eV. Of that relaxation, 0.04 eV is the correction for the cell's size, mostly for the ions' polarisation beyond it. The motion and its forces are only those within the cell. By the forces that set off that motion, the phonons' mean energy is 93 meV, and so the Huang–Rhys factor is 1.5. That makes the band 0.27 eV wide at half its height in the cold, and 0.28 eV at 300 K. The two states' parabolas cross 7.7 eV up, which is the classical barrier to capture without light. Any error in HSE06's gap passes into these energies. Stiff modes rule the phonons' mean energy, so the Huang–Rhys factor is a lower bound. This isn't the light of a transition within W's own d or f shells, which wasn't calculated. This hybrid's light, as it's calculated here, wasn't checked against measurement.", "Where W has a partly filled d or f shell, its levels are less sure, since its starting structures and spins come mostly from semilocal functionals, and a hybrid too can misplace such a shell.", "The charge +1 is stable by only 0.03 eV, which is within this method's error, so it may not be stable at all. HSE06 often makes so wide a gap too narrow, by a few tenths of an eV or, in the widest, by over 2 eV, so levels may lie further from one edge or both than is given, and one just inside the true gap may be missed."], "on DD-RSH-CAM": ["Our DFT code then relaxed the perfect cell and 14 of the defect's structures in DD-RSH-CAM, on the same lattice. The perfect cell's atoms hardly moved. The valence-band top and the gap of 4.02 eV are DD-RSH-CAM's by our DFT code for the crystal's own cell, whose atoms were relaxed likewise, but on a k-mesh and with its symmetry kept. That narrowed the gap by 0.01 eV. DD-RSH-CAM's share of exact exchange falls from 100% at short range to 15% at long range, which is the inverse of the crystal's electronic permittivity, and is half way between at 0.3 Å.", "At each structure's end our DFT code searched for a lower electronic state, with the net spin free. The atoms were held in that search, so it can miss a state that is lower only once they have moved. For the states that count it found none more than 0.03 eV lower.", "Last, this hybrid relaxed the defect straight from each supplied structure. At −3 and −4 that gave the state that counts, whose gain on relaxing is from there.", "With r²SCAN, VASP also relaxed the states that are stable or nearly so in a larger supercell, of 315 atoms whose images lie 13.3 Å apart, and corrected them likewise. That changed their energies by −0.15 eV at +3, −0.20 eV at +2, −0.09 eV at +1, −0.02 eV at 0, −0.04 eV at −1, +0.04 eV at −2, +0.03 eV at −3 and −0.05 eV at −4. DD-RSH-CAM wasn't run in that cell, and its energies at those charges are given the same changes. A still larger cell might move a level by up to as much again, either way. Any other charge takes the change of the nearest one that was repeated.", "As the Fermi level rises through the gap, the defect's charge goes from +2 to +1, then 0, then −1, then −2, then −3. (+2/+1) lies 1.61 eV above the valence-band top and 2.41 eV below the conduction-band bottom. (+1/0) lies 1.66 eV above the valence-band top and 2.35 eV below the conduction-band bottom. (0/−1) lies 2.75 eV above the valence-band top and 1.27 eV below the conduction-band bottom. (−1/−2) lies 3.22 eV above the valence-band top and 0.80 eV below the conduction-band bottom. (−2/−3) lies 3.56 eV above the valence-band top and 0.45 eV below the conduction-band bottom.", "Counting from the valence-band top, the study from r²SCAN's energies, in HSE06's gap of 3.8 eV, has (+2/+1) at 1.64 eV; (+1/0) at 1.68 eV; (0/−1) at 2.72 eV; (−1/−2) at 3.18 eV; (−2/−3) at 3.44 eV. That puts (+2/+1) 2.15 eV, (+1/0) 2.12 eV, (0/−1) 1.08 eV, (−1/−2) 0.62 eV and (−2/−3) 0.36 eV below HSE06's conduction-band bottom.", "At a charge of +2, it has 2 C at 1.92 to 2.22 Å and 2 B at 1.94 Å. At a charge of +1, with one unpaired electron and 50% of the atoms' spin on one W, it has 9 B at 1.98 to 2.36 Å and 3 C at 2.01 to 2.34 Å. At a charge of 0, it has 9 B at 1.97 to 2.33 Å and 3 C at 2.01 to 2.34 Å. At a charge of −1, with one unpaired electron, it has 10 B at 1.99 to 2.41 Å and 3 C at 2.09 to 2.29 Å, and one C atom has moved 0.8 Å off its site. At a charge of −2, it has 11 B at 2.00 to 2.38 Å and 2 C at 2.23 to 2.33 Å.", "At a charge of −4 it can rearrange, but the best such structure that was found misses being stable by 0.01 eV where it comes nearest: it has 3 C at 1.99 to 2.12 Å and 7 B at 2.15 to 2.41 Å, and one B atom has moved 2.9 Å off its site.", "The defect's own relaxation in DD-RSH-CAM gained 0.07 eV at +6, 0.02 eV at +5, 0.02 eV at +4, 0.01 eV at +3, 0.01 eV at +2, 0.01 eV at +1, 0.02 eV at 0, 0.02 eV at −1, 0.02 eV at −2, 0.02 eV at −3 and 0.01 eV at −4.", "At a charge of +1 the defect can capture an electron from the conduction-band bottom, which frees 2.35 eV. The atoms then move, by 0.5 amu^½ Å in mass-weighted distance, and give 0.14 eV to phonons, so the emission peaks at 2.21 eV. Of that relaxation, 0.04 eV is the correction for the cell's size, mostly for the ions' polarisation beyond it. The motion and its forces are only those within the cell. By the forces that set off that motion, the phonons' mean energy is 92 meV, and so the Huang–Rhys factor is 1.5. That makes the band 0.27 eV wide at half its height in the cold, and 0.28 eV at 300 K. The two states' parabolas cross 8.7 eV up, which is the classical barrier to capture without light. Any error in DD-RSH-CAM's gap passes into these energies. Stiff modes rule the phonons' mean energy, so the Huang–Rhys factor is a lower bound. This isn't the light of a transition within W's own d or f shells, which wasn't calculated. This hybrid's light, as it's calculated here, wasn't checked against measurement.", "Where W has a partly filled d or f shell, its levels are less sure, since its starting structures and spins come mostly from semilocal functionals, and a hybrid too can misplace such a shell.", "The charge +1 is stable by only 0.02 eV, which is within this method's error, so it may not be stable at all."]}, "run_times": ["HSE06 single point, with a search for lower states, in our DFT code, 2 runs (120 to 121 atoms): 61 to 161 s each on 8 vCPUs (AMD EPYC).", "HSE06 relaxation, with a search for lower states, in our DFT code, 13 runs (120 to 121 atoms): 82 to 982 s each on 8 vCPUs (AMD EPYC, Intel Xeon).", "HSE06 band edges of the host in our DFT code (15 atoms): 17 s on 16 vCPUs (AMD EPYC).", "HSE06 relaxation of the host's own cell in our DFT code (15 atoms): 28 s on 8 vCPUs (AMD EPYC).", "HSE06 band edges of the host in our DFT code (15 atoms): 174 s on 8 vCPUs (Intel Xeon).", "DD-RSH-CAM single point, with a search for lower states, in our DFT code, 2 runs (120 to 121 atoms): 174 to 252 s each on 8 vCPUs (AMD EPYC, Intel Xeon).", "DD-RSH-CAM relaxation, with a search for lower states, in our DFT code, 13 runs (120 to 121 atoms): 95 to 1,256 s each on 8 vCPUs (AMD EPYC, Intel Xeon).", "DD-RSH-CAM band edges of the host in our DFT code (15 atoms): 22 s on 16 vCPUs (AMD EPYC).", "DD-RSH-CAM relaxation of the host's own cell in our DFT code (15 atoms): 44 s on 8 vCPUs (AMD EPYC).", "DD-RSH-CAM band edges of the host in our DFT code (15 atoms): 63 s on 8 vCPUs (AMD EPYC).", "HSE06 relaxation, with a search for lower states, in our DFT code, 2 runs (121 atoms): 15 to 19 s each on one H100.", "DD-RSH-CAM relaxation, with a search for lower states, in our DFT code, 2 runs (121 atoms): 22 to 31 s each on one H100.", "HSE06 single point of a reference in our DFT code (1 atoms): 16 s on 8 vCPUs (AMD EPYC).", "r²SCAN single point, with a search for lower states, in our DFT code, 7 runs (120 to 121 atoms): 40 to 110 s each on 8 vCPUs (AMD EPYC, Intel Xeon).", "r²SCAN single point of a reference in our DFT code (1 atoms): 4 s on 8 vCPUs (AMD EPYC).", "G₀W₀ of the host in our DFT code (15 atoms): 17 s on 16 vCPUs (AMD EPYC).", "G₀W₀ of a doped supercell in our DFT code, 3 runs (121 atoms): 42 to 43 s each on 16 vCPUs (Intel Xeon)."]}